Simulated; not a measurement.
{"formula": "Pd2ZrSn", "space_group": "Fm-3m", "property": "relaxed structure and ground state", "method": {"name": "r²SCAN0", "program": "dft", "in_general": "The crystal is relaxed with density functional theory in a plane-wave PAW code, using r²SCAN0, a hybrid of r²SCAN with a quarter of exact exchange, with spin. DFT starts from a learned potential's guess (PET-MAD or PET-OMat) where that lies near the starting structure, and from the starting structure too where the guess goes far. A few collinear magnetic orders are tried wherever a moment survives, and the relaxation keeps the starting symmetry unless such an order lowers it. All this is at 0 K, for perfectly ordered crystals, without zero-point energy, spin–orbit coupling, a Hubbard U or long-range dispersion forces. Here r²SCAN relaxes each crystal first and searches its magnetic orders. r²SCAN0 then relaxes it again on a coarser k-mesh, and its energy is corrected to the usual mesh by the change that r²SCAN shows between the two. In HSE06, where we tested it, that leaves an error of about 2 meV per atom in an insulator, and up to 20 in a metal. Where both functionals give a crystal no moments and a gap of over 0.15 eV, and r²SCAN shows that the coarser mesh displaces its structure, that is corrected in the same way."}, "notes": ["r²SCAN0 began from r²SCAN's result, and ran on a coarser k-mesh. Its energy is corrected to the usual mesh by the change that r²SCAN shows between the two, which in a metal leaves it uncertain by 5 to 20 meV per atom."], "values": {"volume_Å3_per_atom": 17.64, "density_g_per_cm3": 9.95, "formation_energy_eV_per_atom": -0.933, "band_gap_eV": 0.0, "magnetic_order": "none"}, "structure": {"cell": {"a": 6.559}, "sites": [["Pd", "8c", 0.25, 0.25, 0.25], ["Zr", "4a", 0, 0, 0], ["Sn", "4b", 0.5, 0.5, 0.5]], "relaxed_in": "r²SCAN0", "starting_structure": "a calculated one from the Materials Cloud three-dimensional crystals database, as copied in the data set Massive Atomic Diversity", "before_relaxation": {"space_group": "Fm-3m", "cell": {"a": 6.542}, "sites": [["Pd", "8c", 0.25, 0.25, 0.25], ["Zr", "4a", 0, 0, 0], ["Sn", "4b", 0.5, 0.5, 0.5]]}}, "notes_on_the_results": {"notes": ["Relaxed Pd₂ZrSn: space group Fm-3m, 4 atoms in the primitive cell, 17.64 Å³ per atom, 9.95 g/cm³", "Neighbours: Pd has 4 Zr at 2.84 Å, 4 Sn at 2.84 Å and 6 Pd at 3.28 Å. Zr has 8 Pd at 2.84 Å and 6 Sn at 3.28 Å. Sn has 8 Pd at 2.84 Å and 6 Zr at 3.28 Å.", "Formation energy: −0.933 eV per atom, from fcc Pd (space group Fm-3m, ferromagnetic in the lowest state that our search found in r²SCAN0, unlike the real metal), ω-Zr (space group P6/mmm; r²SCAN0 puts this form 18 meV per atom lower than hcp Zr) and grey Sn (space group Fd-3m).", "Magnetism: no moments. No lower state with moments came from a search in r²SCAN, or from a start with high spins in r²SCAN0.", "r²SCAN had relaxed the crystal to 17.91 Å³ per atom.", "Band gap (r²SCAN0): none, so it is a metal."]}, "run_times": {"this_calculation": ["r²SCAN single point, 10 runs: from 3 s (4 atoms, 7×7×7 k-mesh) to 13 s (8 atoms, 256 k-points, spin-polarised, light settings) on 4 vCPUs (AMD EPYC), summing to 71 s.", "r²SCAN relaxation, 2 runs (4 atoms): 6 s (8×8×8 k-mesh, 5 steps) and 10 s (14×14×14 k-mesh, 3 steps) on 4 vCPUs (AMD EPYC).", "r²SCAN0 single point, 3 runs (4 atoms, 7×7×7 k-mesh): from 45 s to 2.1 min (spin-polarised) on 16 vCPUs (Intel Xeon), summing to 4.2 min.", "r²SCAN0 relaxation (4 atoms, 7×7×7 k-mesh, 5 steps): 3.6 min on 16 vCPUs (Intel Xeon).", "Together these used 2.2 vCPU-hours."]}}